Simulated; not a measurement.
{"material": "amorphous Ta₉₀Lu₁₀ oxide", "family": "amorphous high-κ oxides", "design": {"base": "Ta", "second": "Lu", "second_percent": 10, "third": null, "third_percent": 0, "fourth": null, "fourth_percent": 0, "nitrogen": 0}, "nominal_atomic_percent": {"Lu": 2.94, "O": 70.59, "Ta": 26.47}, "method": "One cell of this glass, which learned potentials quenched from the melt and DFT then relaxed. One cell's values scatter about the glass's. Springs kept the hot anions from pairing. So fast a quench leaves more disorder than a real glass has, and the composition may really crystallise or unmix. VASP then calculated the cells in r²SCAN+rVV10 at one k-point, without spin. A cell counts as relaxed if no force is over 0.15 eV/Å. A learned potential proposes how the ions follow a strain or a field, and directions in which it slides are pinned. That can leave one cell's modulus a fifth too high. The moduli are Voigt's averages, an upper bound. Neighbours are counted within 1.32 times the cation's usual distance to its three nearest anions, and their means are over the cations. The mean bond length averages each kind of bond's median. The formation energy is from the elements' crystals and molecules, whose runs had their own cutoff and k-meshes, with no correction. The electrons' responses are plain r²SCAN's. The spectrum is of independent electrons on a finer mesh, with the empty bands raised by HSE06's shift. Tauc's line is fitted where α is 30,000 to 200,000 per cm, and no gap is given where it ends well below the cells' lowest transitions. The index is at 633 nm, from ε∞ in a finite field, with that spectrum's dispersion.", "check_against_measurements": {"summary": "Against measurements on dense films and bulk glasses of oxides and oxynitrides, this method's mean error, and its root-mean-square error in a change, were: density 1% low and 5% (45 cases); Young's modulus 18% low and 21% (29 cases); index 1% high and 3% (34 cases); dielectric constant κ 3% low and 37% (76 cases); Tauc gap 13% low and 23% (31 cases, and 1 with no value). Over amorphous materials of all sorts, they were 1% high and 2% for 50 bond lengths, and 1% high and 13% for 53 coordination numbers. No formation energy or thermal conductivity was compared.", "properties": {"density": {"bar": "met", "least_change_taken_as_resolved": "12%"}, "Young's modulus": {"bar": "missed, with an error in a change of 21% (23% among films), against a bar of 11% and 64% for predicting no change", "least_change_taken_as_resolved": "26%"}, "refractive index": {"bar": "missed, with an error in a change of 4.1% among films, against a bar of 3.5% and 19% for predicting no change", "least_change_taken_as_resolved": "7%"}, "dielectric constant κ": {"bar": "missed, with an error in a change of 37% (45% among films), against a bar of 15% and 90% for predicting no change", "least_change_taken_as_resolved": "57%"}, "Tauc gap": {"bar": "missed, with an error in a change of 23%, against a bar of 9% and 39% for predicting no change", "least_change_taken_as_resolved": "26%"}, "mean bond length": {"bar": "missed, with an error in a change of 2.7% among films, against a bar of 2% and 22% for predicting no change", "least_change_taken_as_resolved": "4%"}, "mean coordination number": {"bar": "missed, with an error in a change of 13% (15% among films), against a bar of 10% and 69% for predicting no change", "least_change_taken_as_resolved": "17%"}}}, "atoms_in_the_cell": {"Lu": 3, "O": 72, "Ta": 27}, "density_g_per_cm3": 8.106, "youngs_modulus_gpa": 112.085, "mean_coordination": 6.0, "mean_bond_length_angstrom": 2.006, "formation_energy_ev_per_atom": -3.111, "bulk_modulus_gpa": 94.685, "shear_modulus_gpa": 43.02, "failures": [], "structure_from_the_learned_potential": {"cubic_cell_side_angstrom": 11.2, "positions_angstrom": {"Lu": [[3.833, 6.496, 4.329], [10.056, 1.546, 2.225], [6.126, 0.865, 8.657]], "O": [[4.277, 0.235, 7.733], [7.096, 10.536, 1.605], [1.134, 8.343, 8.257], [9.674, 10.782, 2.945], [10.545, 6.72, 9.458], [5.555, 1.443, 2.755], [6.401, 0.176, 10.626], [2.08, 10.812, 9.136], [1.367, 7.026, 10.794], [9.615, 8.978, 7.814], [1.833, 10.183, 3.096], [10.264, 3.375, 0.896], [3.441, 1.931, 9.98], [0.343, 3.098, 2.963], [2.638, 9.66, 0.294], [7.932, 2.661, 5.216], [3.678, 8.906, 8.328], [3.583, 3.022, 7.678], [10.876, 3.998, 9.689], [9.828, 1.729, 6.923], [8.519, 1.59, 0.387], [3.834, 7.397, 10.603], [11.147, 8.562, 1.948], [7.917, 1.936, 2.72], [6.154, 8.561, 10.588], [1.004, 2.156, 8.125], [1.922, 6.688, 5.321], [5.731, 2.716, 0.507], [2.3, 1.301, 6.275], [3.975, 10.861, 5.029], [0.364, 0.984, 4.805], [4.575, 8.166, 5.512], [8.692, 7.971, 10.114], [8.92, 8.826, 1.109], [6.293, 4.378, 3.322], [2.492, 4.723, 10.311], [1.599, 3.747, 5.676], [10.35, 6.179, 0.96], [8.028, 4.238, 10.5], [11.091, 10.775, 7.182], [1.24, 5.371, 7.725], [5.073, 2.51, 5.228], [3.185, 7.108, 2.315], [6.236, 6.91, 4.098], [2.66, 1.621, 3.533], [10.708, 8.931, 4.837], [10.44, 3.942, 6.089], [3.313, 4.337, 3.767], [10.123, 1.322, 9.512], [8.715, 7.211, 3.156], [4.27, 5.213, 6.045], [8.798, 4.69, 2.705], [6.886, 4.162, 6.997], [8.874, 5.216, 7.933], [8.752, 10.448, 9.929], [1.99, 9.687, 6.039], [6.999, 6.46, 9.17], [6.027, 9.717, 6.675], [0.445, 0.512, 1.164], [7.875, 9.248, 4.453], [7.681, 7.41, 6.731], [3.172, 3.004, 1.08], [4.479, 5.297, 0.698], [10.575, 6.964, 6.656], [5.168, 5.07, 9.638], [5.751, 2.865, 9.223], [7.85, 0.266, 7.637], [8.25, 2.801, 8.587], [11.049, 5.572, 3.983], [0.252, 9.314, 10.703], [1.483, 5.029, 1.705], [6.736, 6.49, 1.083]], "Ta": [[10.659, 4.819, 2.264], [4.353, 3.475, 10.695], [9.405, 2.889, 10.415], [2.176, 0.085, 4.6], [8.712, 3.383, 6.776], [4.079, 9.719, 6.591], [10.327, 7.849, 0.025], [0.876, 5.376, 9.494], [7.568, 9.684, 11.131], [6.934, 4.425, 8.872], [9.571, 9.026, 3.332], [2.698, 1.311, 8.363], [7.374, 5.989, 2.779], [8.902, 7.111, 8.313], [2.777, 6.21, 0.785], [0.433, 2.193, 6.288], [1.106, 10.03, 1.324], [5.627, 6.714, 10.692], [2.292, 3.25, 2.658], [3.622, 3.555, 5.91], [2.301, 8.999, 9.644], [0.513, 5.655, 5.809], [0.167, 8.958, 6.713], [6.669, 8.326, 5.505], [6.479, 2.642, 3.933], [9.516, 11.178, 8.31], [6.758, 1.198, 1.243]]}}, "structure_relaxed_by_dft": {"cubic_cell_side_angstrom": 11.037, "positions_angstrom": {"Lu": [[3.715, 6.529, 4.307], [9.964, 1.539, 2.465], [6.305, 0.745, 8.486]], "O": [[4.322, 0.32, 7.648], [6.876, 10.278, 1.612], [1.158, 8.128, 8.142], [9.516, 10.61, 2.933], [10.334, 6.577, 9.328], [5.41, 1.341, 2.82], [6.081, 0.185, 10.57], [2.071, 10.624, 8.924], [1.276, 6.96, 10.676], [9.491, 8.857, 7.595], [1.892, 9.997, 3.043], [10.102, 3.221, 0.967], [3.294, 1.849, 9.952], [0.354, 3.139, 3.082], [2.649, 9.581, 0.281], [7.917, 2.667, 5.063], [3.7, 8.75, 8.228], [3.514, 3.107, 7.71], [10.722, 3.83, 9.589], [9.784, 1.707, 6.799], [8.356, 1.352, 0.363], [3.695, 7.293, 10.392], [11.009, 8.418, 1.884], [7.775, 1.909, 2.665], [5.968, 8.457, 10.42], [0.995, 2.151, 7.991], [1.799, 6.847, 5.384], [5.633, 2.724, 0.596], [2.359, 1.361, 6.162], [4.059, 10.775, 4.956], [0.396, 0.97, 4.656], [4.551, 8.163, 5.404], [8.562, 8.028, 9.877], [8.788, 8.788, 1.041], [6.095, 4.293, 3.229], [2.46, 4.667, 10.204], [1.645, 3.792, 5.57], [10.108, 6.07, 0.907], [7.954, 4.032, 10.376], [11.023, 10.573, 6.948], [1.199, 5.25, 7.623], [5.041, 2.517, 5.286], [3.089, 7.135, 2.296], [6.091, 6.82, 4.004], [2.691, 1.63, 3.47], [10.615, 8.713, 4.712], [10.305, 3.9, 5.963], [3.333, 4.39, 3.76], [9.983, 1.086, 9.331], [8.562, 7.081, 3.079], [4.233, 5.317, 6.069], [8.625, 4.564, 2.773], [6.733, 3.984, 6.92], [8.734, 5.031, 7.839], [8.04, 10.434, 9.319], [2.08, 9.584, 5.963], [6.945, 6.326, 9.074], [6.037, 9.516, 6.751], [0.46, 0.599, 1.211], [7.781, 9.131, 4.399], [7.564, 7.159, 6.592], [3.122, 3.022, 1.109], [4.44, 5.297, 0.709], [10.332, 6.811, 6.607], [5.06, 4.965, 9.453], [5.658, 2.717, 9.155], [7.82, 0.327, 6.981], [8.094, 2.564, 8.48], [10.893, 5.597, 3.911], [0.25, 9.252, 10.506], [1.424, 4.991, 1.702], [6.712, 6.393, 0.982]], "Ta": [[10.443, 4.75, 2.227], [4.259, 3.396, 10.539], [9.297, 2.628, 10.299], [2.258, 0.087, 4.519], [8.59, 3.295, 6.695], [4.105, 9.67, 6.567], [10.171, 7.774, 0.003], [0.824, 5.253, 9.387], [7.363, 9.586, 10.893], [6.84, 4.268, 8.796], [9.427, 8.842, 3.25], [2.674, 1.292, 8.278], [7.195, 5.859, 2.716], [8.763, 6.994, 8.156], [2.707, 6.164, 0.802], [0.502, 2.205, 6.138], [1.103, 9.938, 1.295], [5.523, 6.593, 10.506], [2.281, 3.284, 2.695], [3.644, 3.625, 5.948], [2.311, 8.808, 9.528], [0.489, 5.595, 5.721], [0.276, 8.745, 6.547], [6.583, 8.199, 5.436], [6.365, 2.586, 3.901], [9.344, 10.971, 7.91], [6.565, 1.115, 1.267]]}}, "run_times": ["melt and quench on the learned potential PET-MAD-S 1.6 (with VASP's single points, to correct its pressure), 6 runs (102 atoms): 4,783 to 5,359 s each on 4 vCPUs (Intel Xeon).", "r²SCAN+rVV10 relaxation in VASP, 6 runs (102 atoms): 1,068 to 5,495 s each on 16 vCPUs (AMD EPYC).", "r²SCAN response to a field in VASP, 4 runs (102 atoms): 2,203 to 3,880 s each on 16 vCPUs (AMD EPYC, Intel Xeon).", "r²SCAN+rVV10 force constants in VASP, 4 runs (102 atoms): 693 to 1,067 s each on 16 vCPUs (AMD EPYC).", "r²SCAN+rVV10 elastic constants in VASP, 6 runs (102 atoms): 1,336 to 2,113 s each on 16 vCPUs (AMD EPYC, Intel Xeon).", "HSE06 levels in VASP, 4 runs (102 atoms): 362 to 565 s each on 16 vCPUs (AMD EPYC, Intel Xeon).", "r²SCAN optical spectrum in VASP, 4 runs (102 atoms): 1,064 to 1,541 s each on 16 vCPUs (AMD EPYC)."]}